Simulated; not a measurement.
{"material": "amorphous Si₄₈Ge₂₀Al₁₇Ca₁₅ oxide", "family": "silicate glasses and oxynitrides", "design": {"base": "Si", "second": "Al", "second_percent": 17, "third": "Ca", "third_percent": 15, "fourth": "Ge", "fourth_percent": 20, "nitrogen": 0}, "nominal_atomic_percent": {"Al": 6.15, "Ca": 5.42, "Ge": 7.23, "O": 63.83, "Si": 17.36}, "method": "One cell of this glass, which learned potentials quenched from the melt and DFT then relaxed. One cell's values scatter about the glass's. Springs kept the hot anions from pairing. So fast a quench leaves more disorder than a real glass has, and the composition may really crystallise or unmix. VASP then calculated the cells in r²SCAN+rVV10 at one k-point, without spin. A cell counts as relaxed if no force is over 0.15 eV/Å. A learned potential proposes how the ions follow a strain or a field, and directions in which it slides are pinned. That can leave one cell's modulus a fifth too high. The moduli are Voigt's averages, an upper bound. Neighbours are counted within 1.32 times the cation's usual distance to its three nearest anions, and their means are over the cations. The mean bond length averages each kind of bond's median. The formation energy is from the elements' crystals and molecules, whose runs had their own cutoff and k-meshes, with no correction. The electrons' responses are plain r²SCAN's. The spectrum is of independent electrons on a finer mesh, with the empty bands raised by HSE06's shift. Tauc's line is fitted where α is 30,000 to 200,000 per cm, and no gap is given where it ends well below the cells' lowest transitions. The index is at 633 nm, from ε∞ in a finite field, with that spectrum's dispersion.", "check_against_measurements": {"summary": "Against measurements on dense films and bulk glasses of oxides and oxynitrides, this method's mean error, and its root-mean-square error in a change, were: density 1% low and 5% (45 cases); Young's modulus 18% low and 21% (29 cases); index 1% high and 3% (34 cases); dielectric constant κ 3% low and 37% (76 cases); Tauc gap 13% low and 23% (31 cases, and 1 with no value). Over amorphous materials of all sorts, they were 1% high and 2% for 50 bond lengths, and 1% high and 13% for 53 coordination numbers. No formation energy or thermal conductivity was compared.", "properties": {"density": {"bar": "met", "least_change_taken_as_resolved": "12%"}, "Young's modulus": {"bar": "missed, with an error in a change of 21% (23% among films), against a bar of 11% and 64% for predicting no change", "least_change_taken_as_resolved": "26%"}, "refractive index": {"bar": "missed, with an error in a change of 4.1% among films, against a bar of 3.5% and 19% for predicting no change", "least_change_taken_as_resolved": "7%"}, "dielectric constant κ": {"bar": "missed, with an error in a change of 37% (45% among films), against a bar of 15% and 90% for predicting no change", "least_change_taken_as_resolved": "45%"}, "Tauc gap": {"bar": "missed, with an error in a change of 23%, against a bar of 9% and 39% for predicting no change", "least_change_taken_as_resolved": "26%"}, "mean bond length": {"bar": "missed, with an error in a change of 2.7% among films, against a bar of 2% and 22% for predicting no change", "least_change_taken_as_resolved": "4%"}, "mean coordination number": {"bar": "missed, with an error in a change of 13% (15% among films), against a bar of 10% and 69% for predicting no change", "least_change_taken_as_resolved": "17%"}}}, "atoms_in_the_cell": {"Al": 6, "Ca": 6, "Ge": 7, "O": 63, "Si": 17}, "density_g_per_cm3": 2.873, "youngs_modulus_gpa": 62.937, "mean_coordination": 4.361, "mean_bond_length_angstrom": 1.864, "formation_energy_ev_per_atom": -2.778, "static_dielectric_constant": 6.289, "refractive_index": 1.585, "tauc_gap_ev": 5.47, "bulk_modulus_gpa": 43.824, "shear_modulus_gpa": 24.962, "electronic_dielectric_constant": 2.475, "hse06_gap_between_levels_at_gamma_ev": 4.717, "failures": [], "structure_from_the_learned_potential": {"cubic_cell_side_angstrom": 11.176, "positions_angstrom": {"Al": [[2.694, 2.593, 4.553], [5.4, 10.628, 7.729], [0.517, 7.391, 1.438], [4.618, 9.032, 10.184], [9.272, 4.617, 3.249], [1.801, 1.791, 7.324]], "Ca": [[6.341, 4.935, 4.26], [9.545, 2.595, 9.51], [10.868, 1.342, 2.065], [3.372, 3.1, 1.259], [10.096, 6.134, 10.157], [1.093, 9.478, 8.409]], "Ge": [[3.185, 11.006, 5.726], [8.503, 3.518, 5.988], [9.546, 10.307, 4.699], [10.994, 6.679, 7.093], [8.328, 0.469, 7.242], [2.783, 0.177, 2.756], [3.138, 5.495, 3.428]], "O": [[0.236, 2.479, 7.863], [7.296, 4.677, 6.583], [5.994, 6.585, 2.267], [4.889, 0.667, 8.837], [10.223, 5.894, 3.973], [10.363, 3.593, 2.353], [4.198, 0.981, 1.988], [6.566, 0.421, 11.085], [3.022, 2.451, 8.332], [7.624, 6.55, 4.603], [4.407, 6.466, 4.231], [4.69, 2.935, 10.414], [3.707, 1.48, 5.442], [10.205, 7.935, 0.712], [10.388, 4.051, 10.842], [8.516, 8.894, 8.757], [1.962, 7.797, 0.56], [6.785, 11.069, 6.846], [8.597, 0.329, 8.993], [8.003, 5.047, 2.105], [6.139, 4.33, 8.807], [6.017, 8.652, 3.986], [9.124, 1.392, 0.578], [2.923, 9.712, 9.848], [6.109, 4.974, 0.242], [8.153, 8.752, 2.363], [3.662, 3.828, 3.684], [0.635, 7.346, 5.699], [5.807, 9.112, 8.779], [4.45, 7.495, 10.954], [0.108, 7.471, 8.575], [10.666, 10.964, 3.629], [3.329, 5.724, 1.665], [9.672, 11.012, 6.343], [6.522, 1.824, 1.753], [10.747, 10.237, 9.679], [7.381, 2.848, 10.564], [9.419, 8.574, 4.975], [1.789, 0.104, 6.827], [7.822, 7.083, 0.348], [2.943, 1.127, 10.583], [9.283, 6.62, 6.713], [1.284, 3.08, 1.003], [1.937, 1.62, 3.278], [8.161, 3.57, 4.291], [0.754, 7.776, 3.098], [6.966, 6.696, 8.548], [2.97, 10.281, 4.114], [8.805, 4.765, 8.789], [7.869, 10.65, 4.202], [10.213, 3.758, 5.792], [8.347, 2.237, 7.161], [4.178, 9.991, 6.679], [8.492, 9.712, 11.123], [0.586, 5.105, 7.387], [7.266, 8.3, 6.557], [3.945, 8.168, 2.289], [0.377, 5.686, 1.161], [1.601, 3.021, 5.908], [1.598, 5.499, 4.157], [6.123, 10.405, 2.263], [2.024, 10.712, 1.269], [4.544, 10.347, 0.303]], "Si": [[7.399, 5.161, 8.175], [7.566, 1.614, 0.481], [3.4, 7.295, 0.994], [0.41, 6.69, 4.204], [6.099, 3.795, 10.305], [8.383, 7.485, 5.615], [0.052, 4.11, 1.031], [0.305, 3.67, 6.752], [9.18, 10.102, 9.688], [7.034, 5.925, 1.207], [3.942, 1.789, 9.437], [5.632, 0.383, 1.286], [7.097, 9.635, 3.24], [2.981, 10.766, 11.103], [5.124, 7.579, 3.218], [8.69, 8.416, 0.884], [7.17, 8.241, 8.158]]}}, "structure_relaxed_by_dft": {"cubic_cell_side_angstrom": 11.147, "positions_angstrom": {"Al": [[2.707, 2.57, 4.531], [5.403, 10.6, 7.707], [0.514, 7.368, 1.439], [4.62, 8.988, 10.146], [9.239, 4.628, 3.224], [1.783, 1.762, 7.299]], "Ca": [[6.263, 4.938, 4.314], [9.534, 2.615, 9.482], [10.853, 1.327, 2.027], [3.339, 3.091, 1.251], [10.03, 6.139, 10.136], [1.103, 9.419, 8.362]], "Ge": [[3.199, 10.948, 5.702], [8.474, 3.522, 5.953], [9.541, 10.274, 4.686], [10.955, 6.639, 7.078], [8.341, 0.473, 7.23], [2.79, 0.154, 2.73], [3.105, 5.489, 3.43]], "O": [[0.219, 2.448, 7.824], [7.242, 4.656, 6.568], [5.955, 6.554, 2.311], [4.869, 0.669, 8.795], [10.17, 5.898, 3.981], [10.332, 3.572, 2.358], [4.198, 0.973, 1.96], [6.556, 0.426, 11.021], [2.998, 2.452, 8.295], [7.556, 6.557, 4.604], [4.344, 6.486, 4.25], [4.664, 2.914, 10.395], [3.723, 1.45, 5.407], [10.142, 7.86, 0.739], [10.349, 4.081, 10.818], [8.519, 8.872, 8.793], [1.945, 7.773, 0.538], [6.793, 11.053, 6.845], [8.636, 0.343, 8.981], [8.045, 5.106, 2.033], [6.093, 4.352, 8.804], [5.964, 8.663, 4.008], [9.125, 1.396, 0.528], [2.93, 9.658, 9.791], [6.057, 4.964, 0.275], [8.138, 8.722, 2.405], [3.66, 3.824, 3.674], [0.641, 7.33, 5.701], [5.814, 9.099, 8.764], [4.45, 7.456, 10.921], [0.084, 7.434, 8.566], [10.65, 10.946, 3.607], [3.309, 5.71, 1.665], [9.686, 10.962, 6.343], [6.54, 1.802, 1.749], [10.774, 10.191, 9.687], [7.357, 2.865, 10.532], [9.427, 8.537, 4.96], [1.797, 0.078, 6.805], [7.702, 7.144, 0.338], [2.914, 1.103, 10.534], [9.246, 6.572, 6.684], [1.254, 3.036, 0.973], [1.951, 1.609, 3.248], [8.105, 3.611, 4.257], [0.772, 7.766, 3.096], [6.961, 6.692, 8.521], [2.963, 10.219, 4.091], [8.778, 4.748, 8.748], [7.853, 10.628, 4.217], [10.188, 3.724, 5.734], [8.342, 2.243, 7.137], [4.197, 9.931, 6.656], [8.515, 9.732, 11.146], [0.578, 5.067, 7.354], [7.294, 8.325, 6.557], [3.926, 8.162, 2.27], [0.414, 5.657, 1.216], [1.604, 2.982, 5.878], [1.564, 5.469, 4.161], [6.122, 10.356, 2.231], [2.02, 10.656, 1.251], [4.54, 10.307, 0.282]], "Si": [[7.364, 5.154, 8.15], [7.56, 1.614, 0.458], [3.385, 7.271, 0.982], [0.396, 6.682, 4.202], [6.059, 3.797, 10.297], [8.364, 7.472, 5.599], [0.046, 4.098, 1.037], [0.302, 3.637, 6.705], [9.2, 10.092, 9.7], [6.985, 5.945, 1.21], [3.917, 1.783, 9.401], [5.634, 0.374, 1.265], [7.069, 9.618, 3.256], [2.97, 10.713, 11.051], [5.085, 7.581, 3.236], [8.645, 8.408, 0.91], [7.177, 8.242, 8.154]]}}, "run_times": ["melt and quench on the learned potential PET-MAD-S 1.6 (with VASP's single points, to correct its pressure), 6 runs (97 to 100 atoms): 4,490 to 6,568 s each on 4 vCPUs (AMD EPYC, Intel Xeon).", "r²SCAN+rVV10 relaxation in VASP, 6 runs (97 to 100 atoms): 379 to 1,520 s each on 16 vCPUs (AMD EPYC, Intel Xeon).", "r²SCAN response to a field in VASP, 4 runs (97 to 99 atoms): 1,284 to 2,592 s each on 16 vCPUs (AMD EPYC, Intel Xeon).", "r²SCAN response to a field in VASP (again, by damped steps, as the Born charges had missed their sum rule), 2 runs (97 atoms): 1,370 to 2,279 s each on 16 vCPUs (AMD EPYC, Intel Xeon).", "r²SCAN+rVV10 force constants in VASP, 4 runs (97 to 99 atoms): 1,025 to 1,578 s each on 16 vCPUs (AMD EPYC, Intel Xeon).", "r²SCAN+rVV10 elastic constants in VASP, 6 runs (97 to 100 atoms): 1,609 to 2,922 s each on 16 vCPUs (AMD EPYC, Intel Xeon).", "HSE06 levels in VASP, 4 runs (97 to 99 atoms): 178 to 312 s each on 16 vCPUs (AMD EPYC, Intel Xeon).", "r²SCAN optical spectrum in VASP, 4 runs (97 to 99 atoms): 532 to 893 s each on 16 vCPUs (AMD EPYC)."]}